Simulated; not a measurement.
{"formula": "MnCu6Zn2", "space_group": "C2/m", "property": "altermagnetism and spin splitting", "method": {"name": "r²SCAN", "program": "dft", "known_error": "Its classing of a given order agreed with a second analysis for all 137 antiferromagnets in our tests, so it is as sure as the calculated order and structure."}, "notes": ["The remaining notes are on the crystal's structure and ground state.", "r²SCAN can give a metal moments that are too large, or that the real one lacks, and can choose the wrong order."], "values": {"is_altermagnet": false, "largest_spin_moment_within_a_sphere_μB": 3.82}, "structure": {"cell": {"a": 8.157, "b": 3.633, "c": 7.812, "beta": 107.85}, "sites": [["Mn", "2a", 0, 0, 0], ["Cu", "4i", 0.0052, 0, 0.3385], ["Cu", "4i", 0.3364, 0, 0.4447], ["Cu", "4i", 0.3362, 0, 0.1138], ["Zn", "4i", 0.3246, 0, 0.7686]], "relaxed_in": "r²SCAN", "starting_structure": "a calculated one from the Alexandria database"}, "ground_state": {"method": "r²SCAN", "program": "dft", "energy_above_hull_meV_per_atom": 24, "magnetic_order": "antiferromagnetic"}, "notes_on_the_results": {"notes": ["In the calculated order, spins are parallel out to 7.27 Å, and opposed in all of the Mn–Mn pairs at 7.81 Å and in all at 7.84 Å. The real crystal's pattern can be another.", "It isn't an altermagnet, since a translation takes one spin's atoms to the other's, which makes the two spins' bands the same at every k-point. None of the orders that were searched is one."]}}